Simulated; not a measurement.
{"formula": "Y3IrSn2", "space_group": "Pnma", "property": "magnetic ground state among collinear orders", "method": {"name": "r²SCAN", "program": "dft", "known_error": "On metals with no moment on V to Ni or in an f shell in our tests, it told rightly whether a magnet has a net moment or is an antiferromagnet in 4 of 7, gave moments to 7 of 18 that have no magnetic order, and made weak magnets' moments several times too large. Its competing phases and elements may have used any of our builds. Put on one zero, their energies agreed within 0.13 meV per atom in nine of ten, but about one magnetic run in fifty ended in another state."}, "notes": ["The values with spin–orbit coupling rest on a further run, with no atom moved and the spins started along c. All the others leave it out.", "The polarisation is averaged over about 0.1 eV.", "This is the lowest state found from nine collinear starts."], "caution": "Some of these results are doubtful; see the notes after them.", "structure": {"cell": {"a": 12.303, "b": 4.379, "c": 11.67}, "sites": [["Y", "4c", 0.0545, 0.25, 0.1315], ["Y", "4c", 0.2408, 0.25, 0.7929], ["Y", "4c", 0.3812, 0.25, 0.0458], ["Ir", "4c", 0.126, 0.25, 0.3708], ["Sn", "4c", 0.0024, 0.25, 0.6921], ["Sn", "4c", 0.3121, 0.25, 0.4997]], "relaxed_in": "r²SCAN", "starting_structure": "a calculated one from the Alexandria database"}, "values": {"magnetic_order": "ferromagnetic", "kind_of_order_is_decided_in_this_method": false, "net_moment_μB_per_formula_unit": 0.21, "magnetisation_T": 0.016, "spin_polarisation_at_fermi_level_percent": 19, "with_spin_orbit": {"net_spin_moment_μB_per_formula_unit": 0.25}, "without_it_on_the_same_k_points": {"net_spin_moment_μB_per_formula_unit": 0.26}}, "ground_state": {"method": "r²SCAN", "program": "dft", "energy_above_hull_meV_per_atom": 2}, "notes_on_the_results": {"notes": ["Its moments are too faint for the states to be ranked, so the kind of order isn't decided.", "The moment lies between the atoms. DFT often gives a metal weak moments that the real one lacks, so this one's may not be real."]}}